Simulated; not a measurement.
{"material": "Ni(111) on HfO₂(210) (polar orthorhombic hafnia structure)", "family": "metal films on oxides and halides", "design": {"metal": "Ni(111)", "substrate": "o-HfO2(210)"}, "interface": "Ni(111) on HfO₂(210) (polar orthorhombic hafnia structure)", "metal_structure": "fcc", "model": "A clean film on a clean face, at 0 K. It is strained to a common cell with at least six of its atoms to a layer, and never to a smaller one or a multiple of that, even where the two lattices match, so it usually meets the face at many different sites. The work of adhesion is the work to part them, or twice the metal's surface energy if that is less. The contact angle follows from it by the Young–Dupré equation.", "method": "r²SCAN+rVV10 with PAW at 450 eV, in the DFT code. The learned potential PET-MAD searched for the face's reconstruction and the film's placing, and DFT relaxed the lowest that it found, with the ceramic's lower half held and the film's outer layers rigid. There is no dipole correction. Each material's crystal and surface energy, and an insulator's band edges, were calculated once beforehand, and aren't among this design's timed runs.", "check_against_measurements": {"summary": "The work of adhesion was compared with published wetting, mostly read at second hand (Harding 1970, Ogino 1973, Li 1992, Gladkikh 2015, and others). Nearly all is of liquid drops, whose works were divided by 0.78, the median ratio of the liquids' measured tensions to the calculated surface energies. On 46 pairs, changes were 0.73 J/m² off, against 0.84 for predicting none, but changes of substrate alone were no better than predicting none, and Fe, Co and Ni on silica came out about 1 J/m² too low. So the least change is supported only for a change of metal. A single contact angle, fitted to all pairs, does better, at 0.60. Pairs that reacted in the laboratory were left out, though some are allowed here, such as Ti on MgO. The angle was not scored, and the height and the barrier are unchecked. Three pairs that were found later, on Y₂O₃ and BaTiO₃, were missed by 0.4 to 0.6 J/m², and leave those figures nearly as they are. Only 16 of the listed crystals were compared, so the rest are unchecked, as are films of Sb, Bi and compounds.", "properties": {"work of adhesion": {"bar": "missed, with an error in a change of 0.73 J/m² where at most 0.45 was allowed, and 73% of signs right where 80% were needed", "least_change_taken_as_resolved": "0.8 J/m²"}}, "failed": {"a work of adhesion's change between two substrates": "an error in a change of 0.68 J/m², against a bar of 0.45 and 0.60 for predicting no change"}}, "known_limit": "The work to part is the strained film's, while the metal's surface energy is the unstrained one. The contact angle, the cap on the work of adhesion and any interface energy therefore mix the two, and may be biased where the strain changes the film's area by over 5%, as it does in this cell. The size of that bias wasn't calculated.", "warnings": ["The pair was screened for reactions by a potential with no spin, which can miss this metal's."], "work_of_adhesion_J_per_m2": 1.52, "work_to_part_J_per_m2": 1.52, "work_to_part_before_sides_relax_J_per_m2": 2.03, "work_to_part_by_PET_MAD_J_per_m2": 1.16, "given_back_as_sides_relax_J_per_m2": {"film": 0.12, "ceramic": 0.39}, "contact_angle_degrees": 113, "metal_surface_energy_J_per_m2": 2.47, "ceramic_surface_energy_mean_of_both_faces_J_per_m2": 1.91, "first_layer_above_highest_ceramic_atom_angstrom": 1.61, "first_layer_to_nearest_ceramic_atom": {"Ni–O": {"least_angstrom": 1.87, "mean_angstrom": 2.53, "film_atoms": 20, "film_atoms_near_the_least": 8, "near_means_within_angstrom": 0.35}, "Ni–Hf": {"least_angstrom": 2.51, "mean_angstrom": 3.03, "film_atoms": 20, "film_atoms_near_the_least": 6, "near_means_within_angstrom": 0.35}}, "in_the_top_angstrom_of_a_cell_of_the_bare_face": "4 O and 2 Hf", "area_angstrom2": 114.2, "film_principal_strains": [0.0663, 0.0291], "angle_as_laid_between_film_shortest_in_plane_bond_and_face_shortest_repeat_degrees": 0.0, "k_mesh": [5, 1, 1], "electron_barrier_with_HSE06_edges_eV": 2.65, "ceramic_HSE06_gap_on_its_mesh_eV": 6.14, "barrier_range_over_the_middle_atoms_eV": 0.75, "barrier_definition": "The bulk's HSE06 conduction edge, lined up on the electrostatic potential at the slab's middle atoms, less the slab's r²SCAN+rVV10 Fermi level. The range is the span of those atoms' line-ups. That span is between single sites of a thin, relaxed slab, and isn't the mean's error. In 173 test designs the innermost atoms alone moved the mean by at most about 0.25 eV.", "bulk_HSE06_and_r2SCAN_edges_seconds_on_16_CPUs": 103, "crystals": ["HfO₂ is indexed in Pca21, with a = 5.230 Å, b = 5.018 Å, c = 5.045 Å, as DFT relaxed it. It started from the Materials Project's entry mp-685097, which PET-MAD relaxed first."], "structure_relaxed_by_PET_MAD": {"cell_angstrom": [[0.0, 5.045, 0.0], [-22.634, 0.0, 0.0], [0.0, 0.0, 27.32]], "elements": ["O", "O", "Hf", "Hf", "Hf", "Hf", "O", "O", "O", "O", "O", "O", "O", "O", "O", "O", "O", "O", "Hf", "Hf", "Hf", "Hf", "O", "O", "O", "O", "Hf", "Hf", "Hf", "Hf", "O", "O", "O", "O", "O", "O", "O", "O", "O", "O", "O", "O", "Hf", "Hf", "Hf", "Hf", "O", "O", "O", "O", "Hf", "Hf", "Hf", "Hf", "O", "O", "O", "O", "O", "O", "O", "O", "O", "O", "O", "O", "Hf", "Hf", "Hf", "Hf", "O", "O", "O", "O", "Hf", "Hf", "Hf", "Hf", "O", "O", "O", "O", "O", "O", "O", "O", "O", "O", "O", "O", "Hf", "Hf", "Hf", "Hf", "O", "O", "Ni", "Ni", "Ni", "Ni", "Ni", "Ni", "Ni", "Ni", "Ni", "Ni", "Ni", "Ni", "Ni", "Ni", "Ni", "Ni", "Ni", "Ni", "Ni", "Ni", "Ni", "Ni", "Ni", "Ni", "Ni", "Ni", "Ni", "Ni", "Ni", "Ni", "Ni", "Ni", "Ni", "Ni", "Ni", "Ni", "Ni", "Ni", "Ni", "Ni", "Ni", "Ni", "Ni", "Ni", "Ni", "Ni", "Ni", "Ni", "Ni", "Ni", "Ni", "Ni", "Ni", "Ni", "Ni", "Ni", "Ni", "Ni", "Ni", "Ni", "Ni", "Ni", "Ni", "Ni", "Ni", "Ni", "Ni", "Ni", "Ni", "Ni", "Ni", "Ni", "Ni", "Ni", "Ni", "Ni", "Ni", "Ni", "Ni", "Ni"], "positions_angstrom": [[-1.118, 0.884, 5.508], [-12.435, 0.884, 5.508], [-11.105, 2.067, 6.302], [-22.422, 2.067, 6.302], [-5.376, 0.134, 6.146], [-16.693, 0.134, 6.146], [-6.917, 1.157, 5.5], [-18.234, 1.157, 5.5], [-3.79, 1.349, 6.277], [-15.107, 1.349, 6.277], [-3.675, 3.916, 6.505], [-14.992, 3.916, 6.505], [-9.489, 0.938, 6.467], [-20.806, 0.938, 6.467], [-9.478, 3.449, 6.583], [-20.796, 3.449, 6.583], [-6.132, 3.438, 6.861], [-17.449, 3.438, 6.861], [-7.842, 2.287, 6.874], [-19.159, 2.287, 6.874], [-2.191, 0.112, 7.008], [-13.508, 0.112, 7.008], [-0.951, 3.43, 7.223], [-12.268, 3.43, 7.223], [-5.636, 0.897, 7.959], [-16.953, 0.897, 7.959], [-4.301, 2.605, 7.928], [-15.618, 2.605, 7.928], [-9.731, 4.888, 8.193], [-21.048, 4.888, 8.193], [-0.27, 0.979, 8.012], [-11.587, 0.979, 8.012], [-8.145, 1.214, 8.583], [-19.462, 1.214, 8.583], [-8.065, 3.75, 8.79], [-19.382, 3.75, 8.79], [-2.804, 1.268, 8.686], [-14.121, 1.268, 8.686], [-2.764, 3.77, 8.994], [-14.081, 3.77, 8.994], [-10.512, 3.242, 9.258], [-21.829, 3.242, 9.258], [-1.077, 2.526, 9.221], [-12.394, 2.526, 9.221], [-6.578, 0.004, 9.523], [-17.895, 0.004, 9.523], [-5.469, 3.215, 9.529], [-16.786, 3.215, 9.529], [-9.993, 0.712, 10.248], [-21.3, 0.731, 10.256], [-8.836, 2.476, 10.288], [-20.15, 2.481, 10.29], [-2.969, 0.037, 10.559], [-14.279, 0.026, 10.577], [-4.854, 0.743, 10.546], [-16.16, 0.74, 10.549], [-1.306, 1.277, 10.834], [-12.622, 1.262, 10.847], [-1.202, 3.813, 11.11], [-12.541, 3.781, 11.156], [-7.313, 1.223, 11.037], [-18.631, 1.221, 11.04], [-7.257, 3.739, 11.223], [-18.55, 3.737, 11.233], [-3.738, 3.479, 11.757], [-15.046, 3.477, 11.84], [-5.582, 2.452, 11.557], [-16.904, 2.436, 11.571], [-11.01, -0.003, 11.861], [-22.344, 0.047, 11.877], [-9.78, 3.338, 11.908], [-21.051, 3.41, 11.912], [-3.054, 0.857, 12.601], [-14.394, 0.866, 12.624], [-1.89, 2.588, 12.67], [-13.185, 2.552, 12.745], [-7.451, 4.909, 12.869], [-18.804, 4.883, 12.891], [-9.25, 0.828, 12.893], [-20.559, 0.884, 12.95], [-5.853, 1.041, 13.16], [-17.178, 0.996, 13.15], [-5.873, 3.564, 13.294], [-17.194, 3.52, 13.334], [-0.365, 1.41, 13.239], [-11.698, 1.274, 13.288], [-0.319, 3.905, 13.671], [-11.642, 3.736, 13.717], [-8.406, 3.736, 14.364], [-19.704, 3.727, 14.418], [-10.032, 2.474, 13.793], [-21.37, 2.564, 13.775], [-4.301, 4.737, 13.674], [-15.637, 4.722, 13.667], [-2.993, 3.243, 14.196], [-14.251, 3.272, 14.392], [-11.68, 3.463, 15.815], [-11.704, 5.932, 15.899], [-14.074, 4.496, 15.935], [-16.379, 3.201, 16.052], [-14.16, 7.024, 15.874], [-16.324, 5.729, 16.047], [-18.543, 4.444, 15.94], [-20.719, 3.276, 16.097], [-18.519, 6.944, 16.04], [-20.825, 5.8, 16.033], [-23.034, 4.39, 15.727], [-25.352, 3.235, 15.997], [-23.056, 6.927, 16.004], [-25.382, 5.759, 16.036], [-27.595, 4.55, 16.15], [-29.853, 3.284, 15.9], [-27.611, 7.014, 16.019], [-29.792, 5.824, 16.059], [-9.382, 4.588, 15.899], [-9.447, 7.015, 16.177], [-10.344, 3.271, 17.894], [-10.314, 5.718, 17.885], [-12.544, 4.552, 17.852], [-14.816, 3.248, 17.913], [-12.549, 7.088, 17.819], [-14.743, 5.778, 17.854], [-17.094, 4.496, 17.923], [-19.287, 3.201, 17.962], [-17.068, 7.002, 17.954], [-19.335, 5.719, 17.912], [-21.666, 4.507, 17.892], [-23.855, 3.214, 17.864], [-21.594, 7.04, 17.912], [-23.838, 5.696, 17.871], [-26.085, 4.484, 17.949], [-28.425, 3.23, 17.913], [-26.119, 7.022, 17.922], [-28.376, 5.788, 17.965], [-30.655, 4.512, 17.911], [-30.602, 7.052, 17.955], [-8.803, 3.238, 19.818], [-8.803, 5.76, 19.818], [-11.066, 4.499, 19.818], [-13.33, 3.238, 19.818], [-11.066, 7.021, 19.818], [-13.33, 5.76, 19.818], [-15.593, 4.499, 19.818], [-17.856, 3.238, 19.818], [-15.593, 7.021, 19.818], [-17.856, 5.76, 19.818], [-20.12, 4.499, 19.818], [-22.383, 3.238, 19.818], [-20.12, 7.021, 19.818], [-22.383, 5.76, 19.818], [-24.647, 4.499, 19.818], [-26.91, 3.238, 19.818], [-24.647, 7.021, 19.818], [-26.91, 5.76, 19.818], [-29.173, 4.499, 19.818], [-29.173, 7.021, 19.818], [-11.82, 3.238, 21.82], [-11.82, 5.76, 21.82], [-14.084, 4.499, 21.82], [-16.347, 3.238, 21.82], [-14.084, 7.021, 21.82], [-16.347, 5.76, 21.82], [-18.611, 4.499, 21.82], [-20.874, 3.238, 21.82], [-18.611, 7.021, 21.82], [-20.874, 5.76, 21.82], [-23.138, 4.499, 21.82], [-25.401, 3.238, 21.82], [-23.138, 7.021, 21.82], [-25.401, 5.76, 21.82], [-27.664, 4.499, 21.82], [-29.928, 3.238, 21.82], [-27.664, 7.021, 21.82], [-29.928, 5.76, 21.82], [-9.557, 4.499, 21.82], [-9.557, 7.021, 21.82]]}, "structure_relaxed_by_DFT": {"cell_angstrom": [[0.0, 5.045, 0.0], [-22.634, 0.0, 0.0], [0.0, 0.0, 27.32]], "elements": ["O", "O", "Hf", "Hf", "Hf", "Hf", "O", "O", "O", "O", "O", "O", "O", "O", "O", "O", "O", "O", "Hf", "Hf", "Hf", "Hf", "O", "O", "O", "O", "Hf", "Hf", "Hf", "Hf", "O", "O", "O", "O", "O", "O", "O", "O", "O", "O", "O", "O", "Hf", "Hf", "Hf", "Hf", "O", "O", "O", "O", "Hf", "Hf", "Hf", "Hf", "O", "O", "O", "O", "O", "O", "O", "O", "O", "O", "O", "O", "Hf", "Hf", "Hf", "Hf", "O", "O", "O", "O", "Hf", "Hf", "Hf", "Hf", "O", "O", "O", "O", "O", "O", "O", "O", "O", "O", "O", "O", "Hf", "Hf", "Hf", "Hf", "O", "O", "Ni", "Ni", "Ni", "Ni", "Ni", "Ni", "Ni", "Ni", "Ni", "Ni", "Ni", "Ni", "Ni", "Ni", "Ni", "Ni", "Ni", "Ni", "Ni", "Ni", "Ni", "Ni", "Ni", "Ni", "Ni", "Ni", "Ni", "Ni", "Ni", "Ni", "Ni", "Ni", "Ni", "Ni", "Ni", "Ni", "Ni", "Ni", "Ni", "Ni", "Ni", "Ni", "Ni", "Ni", "Ni", "Ni", "Ni", "Ni", "Ni", "Ni", "Ni", "Ni", "Ni", "Ni", "Ni", "Ni", "Ni", "Ni", "Ni", "Ni", "Ni", "Ni", "Ni", "Ni", "Ni", "Ni", "Ni", "Ni", "Ni", "Ni", "Ni", "Ni", "Ni", "Ni", "Ni", "Ni", "Ni", "Ni", "Ni", "Ni"], "positions_angstrom": [[-1.118, 0.884, 5.508], [-12.435, 0.884, 5.508], [-11.105, 2.067, 6.302], [-22.422, 2.067, 6.302], [-5.376, 0.134, 6.146], [-16.693, 0.134, 6.146], [-6.917, 1.157, 5.5], [-18.234, 1.157, 5.5], [-3.79, 1.349, 6.277], [-15.107, 1.349, 6.277], [-3.675, 3.916, 6.505], [-14.992, 3.916, 6.505], [-9.489, 0.938, 6.467], [-20.806, 0.938, 6.467], [-9.478, 3.449, 6.583], [-20.796, 3.449, 6.583], [-6.132, 3.438, 6.861], [-17.449, 3.438, 6.861], [-7.842, 2.287, 6.874], [-19.159, 2.287, 6.874], [-2.191, 0.112, 7.008], [-13.508, 0.112, 7.008], [-0.951, 3.43, 7.223], [-12.268, 3.43, 7.223], [-5.636, 0.897, 7.959], [-16.953, 0.897, 7.959], [-4.301, 2.605, 7.928], [-15.618, 2.605, 7.928], [-9.731, 4.888, 8.193], [-21.048, 4.888, 8.193], [-0.27, 0.979, 8.012], [-11.587, 0.979, 8.012], [-8.145, 1.214, 8.583], [-19.462, 1.214, 8.583], [-8.065, 3.75, 8.79], [-19.382, 3.75, 8.79], [-2.804, 1.268, 8.686], [-14.121, 1.268, 8.686], [-2.764, 3.77, 8.994], [-14.081, 3.77, 8.994], [-10.512, 3.242, 9.258], [-21.829, 3.242, 9.258], [-1.077, 2.526, 9.221], [-12.394, 2.526, 9.221], [-6.578, 0.004, 9.523], [-17.895, 0.004, 9.523], [-5.469, 3.215, 9.529], [-16.786, 3.215, 9.529], [-9.987, 0.705, 10.234], [-21.292, 0.728, 10.24], [-8.831, 2.473, 10.291], [-20.144, 2.48, 10.288], [-2.966, 0.03, 10.566], [-14.27, 0.03, 10.584], [-4.853, 0.725, 10.538], [-16.158, 0.731, 10.536], [-1.297, 1.272, 10.824], [-12.607, 1.266, 10.844], [-1.183, 3.809, 11.074], [-12.53, 3.787, 11.138], [-7.305, 1.229, 11.026], [-18.63, 1.225, 11.027], [-7.255, 3.746, 11.22], [-18.536, 3.742, 11.229], [-3.707, 3.427, 11.691], [-15.033, 3.467, 11.806], [-5.566, 2.459, 11.552], [-16.889, 2.442, 11.572], [-11.002, -0.0, 11.871], [-22.349, 0.048, 11.872], [-9.779, 3.339, 11.884], [-21.028, 3.425, 11.889], [-3.034, 0.823, 12.594], [-14.388, 0.867, 12.602], [-1.89, 2.59, 12.646], [-13.176, 2.562, 12.735], [-7.43, 4.916, 12.867], [-18.8, 4.88, 12.885], [-9.239, 0.841, 12.856], [-20.553, 0.895, 12.931], [-5.822, 1.052, 13.134], [-17.165, 0.995, 13.106], [-5.84, 3.578, 13.27], [-17.175, 3.524, 13.332], [-0.363, 1.408, 13.233], [-11.698, 1.267, 13.307], [-0.318, 3.9, 13.598], [-11.623, 3.731, 13.677], [-8.401, 3.747, 14.311], [-19.71, 3.732, 14.384], [-10.005, 2.479, 13.78], [-21.375, 2.577, 13.744], [-4.288, 4.746, 13.708], [-15.629, 4.741, 13.668], [-2.977, 3.246, 14.155], [-14.227, 3.301, 14.349], [-11.685, 3.405, 15.851], [-11.73, 5.874, 15.872], [-14.072, 4.51, 15.952], [-16.425, 3.201, 16.051], [-14.182, 7.011, 15.877], [-16.325, 5.718, 16.067], [-18.566, 4.456, 15.958], [-20.758, 3.254, 16.098], [-18.548, 6.951, 16.039], [-20.849, 5.796, 16.032], [-23.059, 4.404, 15.789], [-25.393, 3.257, 16.009], [-23.05, 6.937, 16.014], [-25.413, 5.776, 16.053], [-27.629, 4.576, 16.158], [-29.883, 3.298, 15.912], [-27.656, 7.042, 16.015], [-29.82, 5.844, 16.073], [-9.414, 4.548, 15.933], [-9.479, 6.987, 16.173], [-10.337, 3.264, 17.928], [-10.332, 5.727, 17.92], [-12.564, 4.534, 17.884], [-14.828, 3.243, 17.943], [-12.574, 7.076, 17.831], [-14.764, 5.772, 17.895], [-17.125, 4.482, 17.934], [-19.314, 3.219, 17.993], [-17.084, 7.003, 17.984], [-19.345, 5.735, 17.941], [-21.661, 4.504, 17.941], [-23.882, 3.218, 17.899], [-21.613, 7.02, 17.92], [-23.877, 5.717, 17.91], [-26.104, 4.51, 17.976], [-28.455, 3.248, 17.926], [-26.147, 7.034, 17.953], [-28.413, 5.805, 17.994], [-30.674, 4.522, 17.95], [-30.627, 7.059, 17.982], [-8.816, 3.244, 19.879], [-8.816, 5.766, 19.879], [-11.08, 4.505, 19.879], [-13.343, 3.244, 19.879], [-11.08, 7.028, 19.879], [-13.343, 5.766, 19.879], [-15.607, 4.505, 19.879], [-17.87, 3.244, 19.879], [-15.607, 7.028, 19.879], [-17.87, 5.766, 19.879], [-20.133, 4.505, 19.879], [-22.397, 3.244, 19.879], [-20.133, 7.028, 19.879], [-22.397, 5.766, 19.879], [-24.66, 4.505, 19.879], [-26.924, 3.244, 19.879], [-24.66, 7.028, 19.879], [-26.924, 5.766, 19.879], [-29.187, 4.505, 19.879], [-29.187, 7.028, 19.879], [-11.834, 3.244, 21.88], [-11.834, 5.767, 21.88], [-14.098, 4.505, 21.88], [-16.361, 3.244, 21.88], [-14.098, 7.028, 21.88], [-16.361, 5.767, 21.88], [-18.624, 4.505, 21.88], [-20.888, 3.244, 21.88], [-18.624, 7.028, 21.88], [-20.888, 5.767, 21.88], [-23.151, 4.505, 21.88], [-25.415, 3.244, 21.88], [-23.151, 7.028, 21.88], [-25.415, 5.767, 21.88], [-27.678, 4.505, 21.88], [-29.942, 3.244, 21.88], [-27.678, 7.028, 21.88], [-29.942, 5.767, 21.88], [-9.571, 4.505, 21.88], [-9.571, 7.028, 21.88]]}, "run_times": ["search of a film's placings with PET-MAD (176 atoms): 174 s on 16 vCPUs (AMD EPYC).", "r²SCAN+rVV10 relaxation of a slab (176 atoms): 969 s on 60 vCPUs (AMD EPYC).", "r²SCAN+rVV10 relaxation of a slab, 4 runs (80 to 96 atoms): 104 to 688 s each on 16 vCPUs (AMD EPYC, Intel Xeon).", "r²SCAN+rVV10 levels of a slab (176 atoms): 249 s on 60 vCPUs (AMD EPYC)."]}